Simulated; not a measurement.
{"title": "Diffusion of Ru through Ir, by vacancies", "series": ["Guests in Ir, on the host's site", "Ru in elemental metals, on the host's site"], "method": "Plane-wave PAW DFT in our DFT code, in a neutral periodic cell of the ideal crystal, of fixed size, at 0 K, with no zero-point energy or spin–orbit coupling. The learned potential PET-OMat-S 1.0 proposed starting structures, and gives none of the values. r²SCAN relaxed them with quicker settings: a 2×2×2 k-mesh, a smearing of 0.2 eV, coarser grids, larger cores for a host's late metals, and plane waves that fade out around 390 eV. r²SCAN's energies are single points at those structures, on a 6×6×6 mesh (interpolated from a coarser one) with that cutoff at 570 eV and a search for lower electronic and magnetic states, and are extrapolated from a smearing of 0.1 eV to none. PBEsol, RPBE and optB86b-vdW gave single points on the coarse mesh, with spin only where r²SCAN has moments and with those structures stretched to each one's own lattice, and take r²SCAN's correction for the mesh.", "search": "The potential found 4 forms and tried 37 paths between them. r²SCAN then made 5 relaxations, screened the saddles that could matter by single points, and made 5 climbing-image elastic bands, from bent starts. No saddle's vibrations were calculated. The search allows one vacancy, within 4.9 Å of the guest, and at most one host atom on a wrong site, so it leaves out clusters of vacancies. This is diffusion through the perfect lattice, while in a real film grain boundaries are often much faster.", "definitions": "The migration barrier is the highest saddle of the lowest path found on which the guest can travel without end, over the defect's lowest form. The pair has to travel as a whole, so the vacancy must also get round the guest, or leave it and come back. A binding energy is positive where the two attract. The activation energies are the highest saddle over the lone guest on its site, with and without the cost of making the vacancy, and hold at low temperature while few guests are paired. But where a vacancy costs less than the binding energy, most guests on these sites are paired in equilibrium, so the one with equilibrium vacancies counts from the pair, and equals the migration barrier. Clusters aren't allowed for. A guest that prefers another sort of site has to pay that difference too. A removed host atom joins the host. A relaxation volume is by how much the defect would swell a free crystal, and directions are on the conventional cell's three axes.", "known_errors": "Against measurements, the main method's activation energies were 7% off on average (0.23 eV, and at worst 32% too low, for Pt in Pt) for self-diffusion in 9 metals, and 6% off on average (0.22 eV, and at worst 17% too high, for Al in Zr) for 14 solutes in Ni, W, Ti and Zr. Differences between guests in one host were off by 0.28 eV, which is 74% of their mean size, and 10 of the 11 over 0.3 eV had the right sign. That misses our mark for the differences. The barrier wasn't checked apart from the other terms. In tests, a final mesh 1.6 times as dense moved 9 barriers by 0.01 eV on average (0.4% of their size, and 0.03 eV at most), and 21 vacancies' formation energies by 0.03 eV on average (1.4% of their size, and 0.13 eV at most). Cells of twice the size moved 14 barriers by 0.09 eV on average (3.0% of their size, and 0.39 eV at most), and 12 vacancies' formation energies by 0.07 eV on average (2.3% of their size, and 0.29 eV at most). VASP in our DFT code's place moved 7 barriers by 0.01 eV on average (0.3% of their size, and 0.02 eV at most), and 4 vacancies' formation energies by 0.01 eV on average (0.3% of their size, and 0.02 eV at most). The search can miss a lower path or form. Of 53 routes that a test searched again, twice as hard and with other potentials, 4 ended with a saddle or a resting form over 0.1 eV lower, and 2 with one that much higher, by up to 23% of the barrier. Binding energies are less sure in proportion. The denser mesh moved 7 of them by 0.03 eV on average (9% of their size, and 0.06 eV at most), and the larger cells moved 10 by 0.04 eV (10%, and 0.14 eV at most).", "host": {"name": "Ir", "structure": "face-centred cubic", "space_group": "Fm-3m (225)", "r²SCAN lattice constants, Å": [3.845, 3.845, 3.845], "r²SCAN bulk modulus, GPa": 377, "supercell": "108 sites, at least 11.53 Å from their images"}, "values": {"migration barrier, eV": {"r²SCAN": 2.69, "PBEsol": 2.92, "RPBE": 2.58, "optB86b-vdW": 2.73}, "vacancy's formation energy, eV": {"r²SCAN": 1.66, "PBEsol": 1.84, "RPBE": 1.48, "optB86b-vdW": 1.75}, "activation energy with equilibrium vacancies, eV": {"r²SCAN": 4.38, "PBEsol": 4.81, "RPBE": 4.08, "optB86b-vdW": 4.51}, "binding energy of the lowest pair, eV": {"r²SCAN": -0.04, "PBEsol": -0.05, "RPBE": -0.03, "optB86b-vdW": -0.03}, "activation energy at a fixed concentration of vacancies, eV": {"r²SCAN": 2.73, "PBEsol": 2.97, "RPBE": 2.6, "optB86b-vdW": 2.76}, "r²SCAN binding energy of a pair 4.71 Å apart, eV": -0.04, "the path's highest hop that moves the guest": {"in which": "the guest moves 2.68 Å", "its top over the lowest pair, eV": {"r²SCAN": 2.69, "PBEsol": 2.92, "RPBE": 2.58, "optB86b-vdW": 2.73}}, "directions": "That barrier is for travel in all three dimensions.", "agreement": "r²SCAN, PBEsol, RPBE and optB86b-vdW put the migration barrier from 2.58 to 2.92 eV, a spread of 13% of r²SCAN's value."}, "rates": {"about": "Each is log₁₀ of a rate in s⁻¹, as ν exp(−E/kT) with that functional's energy. ν is 4.3 THz, the frequency in a sine-shaped well of the limiting hop's r²SCAN height, length and mass. That leaves out the entropy and the number of equivalent hops, which can add two or more decades, and an error of 0.1 eV is 0.75 decades at 400 °C.", "one pair's passages over the highest saddle": {"100 °C": {"r²SCAN": -23.7, "PBEsol": -26.8, "RPBE": -22.2, "optB86b-vdW": -24.2}, "400 °C": {"r²SCAN": -7.5, "PBEsol": -9.2, "RPBE": -6.7, "optB86b-vdW": -7.8}, "800 °C": {"r²SCAN": -0.0, "PBEsol": -1.1, "RPBE": 0.5, "optB86b-vdW": -0.2}}, "one guest atom's, with equilibrium vacancies": {"100 °C": {"r²SCAN": -46.6, "PBEsol": -52.3, "RPBE": -42.5, "optB86b-vdW": -48.3}, "400 °C": {"r²SCAN": -20.2, "PBEsol": -23.4, "RPBE": -17.9, "optB86b-vdW": -21.2}, "800 °C": {"r²SCAN": -8.0, "PBEsol": -10.0, "RPBE": -6.5, "optB86b-vdW": -8.6}}}, "the lowest form, in r²SCAN": {"form": "The guest is on a site of Ir, 0.0 Å from its centre. Empty site: Ir (4.7 Å from the guest).", "guest's nearest atoms' distances, Å": {"Ir": [2.7, 2.7, 2.71, 2.71, 2.71, 2.71, 2.71, 2.71, 2.71, 2.71, 2.72, 2.72]}, "guest's Bader charge, e": 0.38, "guest's Bader volume, Å³": 12.5, "guest's moment, μB": 0.0, "relaxation volume, Å³": -5.9, "atoms around the guest (x y z from it, Å)": "Ir -1.91 -0.01 1.90; Ir 1.90 -0.01 -1.91; Ir 1.91 0.00 1.91; Ir 1.91 -1.92 0.00; Ir 0.00 -1.92 1.91; Ir 0.00 1.91 1.91; Ir 1.91 1.91 0.00; Ir -1.91 -0.02 -1.91; Ir 0.00 1.91 -1.92; Ir -1.92 1.91 0.00; Ir -1.92 -1.94 -0.02; Ir -0.02 -1.94 -1.92"}, "the highest saddle, in r²SCAN": {"on a hop in which": "the guest moves 2.68 Å", "guest's nearest atoms' distances, Å": {"Ir": [2.47, 2.48, 2.48, 2.48, 2.93, 2.93, 2.94, 2.94]}, "guest's Bader charge, e": 0.52, "guest's Bader volume, Å³": 14.9, "guest's moment, μB": 1.65, "relaxation volume, Å³": -1.9, "guest's moment in the other methods, μB": {"PBEsol": 0.0, "RPBE": 0.72, "optB86b-vdW": 0.0}, "atoms around the guest (x y z from it, Å)": "Ir -0.99 -0.99 -2.04; Ir -0.99 -0.99 2.05; Ir 1.00 0.99 -2.04; Ir 0.99 0.99 2.04; Ir -2.79 -0.91 0.00; Ir -0.91 -2.79 0.00; Ir 0.91 2.79 0.00; Ir 2.80 0.91 0.00"}, "path": {"about": "Energies here are r²SCAN's with the quicker settings, over form A, which is the lowest with the final ones. These hops can be repeated without end, and each round advances the guest by 1.36 Å along [1 0 1] on average.", "forms": {"A": {"energy, eV": 0.0, "form": "The guest is on a site of Ir, 0.0 Å from its centre. Empty site: Ir (4.7 Å from the guest)."}, "B": {"energy, eV": 0.1, "form": "The guest is on a site of Ir, 0.02 Å from its centre. Empty site: Ir (2.7 Å from the guest)."}}, "hops": [{"from": "B", "to": "B", "in which": "the guest moves 2.68 Å", "top, eV": 2.82}, {"from": "B", "to": "B", "in which": "an atom of Ir moves 2.64 Å", "top, eV": 2.83}]}, "run_times": ["r²SCAN relaxation of the perfect supercell, in our DFT code (108 atoms): 62 s on 16 vCPUs (AMD EPYC).", "r²SCAN single points at the full cutoff, on the fine mesh with a search for lower electronic states, and on the coarse mesh, in our DFT code, 8 runs (107 to 108 atoms): 622 to 1,072 s each on 16 vCPUs (AMD EPYC).", "single points in PBEsol, RPBE, optB86b-vdW, in our DFT code, 4 runs (107 to 108 atoms): 226 to 4,067 s each on 8 vCPUs (AMD EPYC).", "relaxations of a reference crystal or molecule in each functional, in our DFT code, 4 runs (1 to 2 atoms): 8 to 20 s each on 8 vCPUs (AMD EPYC).", "a search for forms and paths with the learned potential PET-OMat-S 1.0, which only proposes structures (107 atoms): 319 s on 8 vCPUs (AMD EPYC).", "a stretch of the search for the lowest path, which is many r²SCAN relaxations and elastic bands, in our DFT code, 2 runs (107 atoms): 2,066 to 3,165 s each on 16 vCPUs (AMD EPYC, Intel Xeon).", "a search for single sites' forms with the learned potential PET-OMat-S 1.0, which only proposes structures, 2 runs (107 to 108 atoms): 32 to 73 s each on 4 vCPUs (Intel Xeon).", "r²SCAN relaxations of one site, in our DFT code, 2 runs (107 to 108 atoms): 82 to 136 s each on 8 vCPUs (AMD EPYC)."]}